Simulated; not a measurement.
{"formula": "MgTi2", "space_group": "Cmcm", "property": "magnetic moments under pressure", "method": {"name": "r²SCAN, from cells of slightly less and more volume with the shape and atoms relaxed, at 0 K", "program": "dft", "known_error": "In our tests of r²SCAN on three strongly magnetic metals, the net moment's fall with pressure was within 12% of the measured one in two of them, but three times too small in YFe₂, and in 29 crystals whose d ln m/d ln V was 1 or more, another meta-GGA found no magnetic order in half, and typically differed by a factor of two in the rest."}, "notes": ["The remaining notes are on the crystal's structure and ground state.", "r²SCAN can give a metal moments that are too large, or that the real one lacks, and can choose the wrong order."], "caution": "The crystal's structure or ground state is in some doubt; see the notes after the results.", "structure": {"cell": {"a": 2.877, "b": 16.264, "c": 4.829}, "sites": [["Mg", "4c", 0, 0.0507, 0.25], ["Ti", "4c", 0, 0.3709, 0.25], ["Ti", "4c", 0, 0.7212, 0.25]], "relaxed_in": "r²SCAN", "starting_structure": "a calculated one from the Open Quantum Materials Database"}, "values": {"log_moment_slope_with_log_volume": 2.07, "hydrostatic_bulk_modulus_GPa": 76.8}, "ground_state": {"method": "r²SCAN", "program": "dft", "energy_above_hull_meV_per_atom": 71, "magnetic_order": "antiferromagnetic"}, "notes_on_the_results": {"notes": ["With 2% less and more volume (steps of 0.02 in ln V), and the shape and atoms relaxed, in the same magnetic order, the pressure changes by +1.60 and −1.47 GPa, which is a bulk modulus of 76.8 GPa. Each 1% of volume changes a by 0.30%, b by 0.40% and c by 0.30%.", "The integral of the spin density's size, which is 0.48 μB per atom, changes by −4.05% when squeezed and by +4.22% when stretched, so d ln m/d ln V is 2.07.", "The remaining notes are on the crystal's structure and ground state.", "Another structure of this formula, one built by analogy with a form of Ti₂Zn, in space group I4/mmm, lies 39 meV per atom below the crystal.", "In its magnetic order, a distortion shifts atoms by up to 0.02 Å, which is averaged out in the structure that is given."]}, "run_times": {"this_property": ["r²SCAN relaxation in a fixed cell, 7 runs (12 atoms, 480 k-points, spin-polarised): from 48 s (2 steps) to 2.2 min (5 steps) on 16 vCPUs (Intel Xeon), summing to 8.6 min."]}}